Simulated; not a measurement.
{"formula": "TiPd9Te2", "space_group": "P4/mmm", "property": "plasma frequency and Fermi velocity", "method": {"name": "r²SCAN", "program": "The DFT code and BoltzTraP2 26.3.1", "known_error": "In our tests on 28 metals, its plasma frequencies missed the measured ones by 13% in the median and were mostly too high, most of all in the magnets Fe and FeSn, at 1.7 and 2.6 times the measured."}, "notes": ["BoltzTraP2 interpolated the bands from 1683 irreducible k-points. The sums over the Fermi surface are at 300 K, without spin–orbit coupling. The plasma frequency is Drude's, unscreened. All electrons are taken to have one mean free path λ, which isn't calculated. Correlations that make electrons heavier are left out."], "structure": {"cell": {"a": 3.969, "c": 12.355}, "sites": [["Ti", "1a", 0, 0, 0], ["Pd", "1c", 0.5, 0.5, 0], ["Pd", "2e", 0, 0.5, 0.5], ["Pd", "2h", 0.5, 0.5, 0.3178], ["Pd", "4i", 0, 0.5, 0.15], ["Te", "2g", 0, 0, 0.3372]], "relaxed_in": "r²SCAN", "starting_structure": "a calculated one from the Alexandria database"}, "values": {"plasma_frequency_eV": 3.08, "rms_fermi_velocity_1e5_m_per_s": 2.97, "resistivity_times_mean_free_path_1e-16_ohm_m2": 16.8, "lowest_plasma_frequency_eV": 2.41, "highest_plasma_frequency_eV": 3.37, "resistivity_times_mean_free_path_along_best_axis_1e-16_ohm_m2": 14.4, "resistivity_times_mean_free_path_along_worst_axis_1e-16_ohm_m2": 25.3}, "ground_state": {"method": "r²SCAN", "program": "dft", "energy_above_hull_meV_per_atom": 84, "magnetic_order": "none"}, "notes_on_the_results": {"notes": ["The plasma frequency is 3.37 eV in the ab plane and 2.41 along c, with a root mean square of 3.08. On their own k-mesh, these sums have 0.67 states per eV and atom at the Fermi level.", "The resistivity times λ is 14.4 × 10⁻¹⁶ Ω m² in the ab plane and 25.3 along c, with a harmonic mean of 16.8."]}, "run_times": {"this_property": ["r²SCAN single point with band energies (12 atoms, 256 k-points, bands at 56 k-points): 22 s on 4 vCPUs (Intel Xeon).", "r²SCAN single point with band energies, 9 runs (12 atoms, 256 k-points): from 12 s (bands at 126 k-points) to 36 s (bands at 320 k-points) on 16 vCPUs, summing to 3.8 min.", "BoltzTraP2, band interpolation and Boltzmann transport, 5 runs (12 atoms, 9 bands): from 3 s (56 irreducible k-points) to 21 s (1,683 irreducible k-points) on 4 vCPUs (AMD EPYC), summing to 39 s.", "Together these used 64 vCPU-minutes."]}}